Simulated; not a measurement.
{"formula": "MgSb2O4", "space_group": "P4_2/mbc", "property": "point defect", "of": {"defect": "Al on Mg's site"}, "method": {"name": "HSE06 supercell at one k-point, with the atoms held where r²SCAN left them after a search in PBEsol, and corrected for its size", "program": "VASP 6.6.1, with our DFT code for the band gap and the permittivities, and pydefect 0.10.1 for the correction", "known_error": "Twenty donors' levels were 0.13 eV from measured ones on average, but the eight deeper than 0.1 eV were 0.3 off and the worst 1.2."}, "notes": ["Charges from +1 to −1 were calculated, in a supercell of 56 atoms whose images lie 10.4 Å apart. There, at one mean-value k-point, away from Γ, VASP relaxed eight defect structures with PBEsol, and then, with r²SCAN, the best at each charge that the defect held. A relaxation stops, often at its first step in the second functional, once it is predicted to gain under 4 meV more in the first or 8 meV in the second, and that gain is counted. One that runs out of steps may have up to 50 meV left. The size correction (after Kumagai and Oba) uses a static permittivity of 8.3 to 10.5 by axis.", "Only the nearest neighbours are listed, so longer bonds may be left out.", "The remaining notes are on the crystal's structure and ground state.", "The gap in r²SCAN is typically 20 to 30% too narrow, by our tests."], "caution": "Some of these results are doubtful; see the notes after them.", "structure": {"cell": {"a": 8.506, "c": 5.957}, "sites": [["Mg", "4d", 0, 0.5, 0.25], ["Sb", "8h", 0.1651, 0.1751, 0], ["O", "8g", 0.1773, 0.6773, 0.25], ["O", "8h", 0.1341, 0.4002, 0]], "relaxed_in": "r²SCAN", "starting_structure": "a calculated one from the Materials Project"}, "values": {"host_band_gap_eV": 3.42, "stable_charges": [1, 0], "transition_levels": [{"charges": "+1/0", "above_valence_band_eV": 3.27, "below_conduction_band_eV": 0.15, "kind": "shallow donor"}]}, "ground_state": {"method": "r²SCAN", "program": "our DFT code", "energy_above_hull_meV_per_atom": 0, "magnetic_order": "none"}, "notes_on_the_results": {"notes": ["VASP then ran HSE06 on three of the defect's structures and on the perfect cell, with the atoms held. Those are the states that were stable in r²SCAN or might become so, and the hybrid hasn't tested any other charge. The valence-band top is the perfect cell's highest level, moved by r²SCAN's step from its k-point to the true top, and the gap of 3.4 eV is HSE06's by our DFT code. These values leave out spin–orbit coupling, which narrows the ground state's gap by 0.02 eV.", "As the Fermi level rises through the gap, the defect's charge goes from +1 to 0. (+1/0) is shallow: no deeper state of its electron was found, and a hydrogen-like model with a calculated band mass of 0.91 free-electron masses binds it by roughly 0.15 eV. No negative state was found to be stable in the gap (though the crossing (+1/−1) lies only 0.03 eV inside the conduction band).", "Counting from the valence-band top, the study from r²SCAN's energies, in the same gap, has (+1/0) shallow, about 0.15 eV from the conduction-band bottom by a hydrogen-like model.", "At a charge of +1, it has 6 O at 1.90 to 2.04 Å, where Mg had 6 O at 2.06 to 2.13 Å.", "At a charge of −1 the extra electrons spread widely from each of the search's usual starting structures that settled in PBEsol, whose conduction band lies too low. So four distorted starting structures were relaxed again at a k-point where that band lies 0.13 eV higher. None gave a settled structure with those electrons localised in the gap. A DX centre isn't ruled out.", "A shallow level's depth isn't the hybrid's own, since the model takes its mass and permittivity from the study in r²SCAN. HSE06 often makes so wide a gap too narrow, by a few tenths of an eV or, in the widest, by over 2 eV, so levels may lie further from one edge or both than is given, and one just inside the true gap may be missed."]}, "run_times": {"this_property": ["Our DFT code, r²SCAN single point (28 atoms, 24 k-points): 15 s on 4 vCPUs (Intel Xeon Platinum 8175M).", "Our DFT code, HSE06 single point (28 atoms, 36 k-points): 1.9 min on 16 vCPUs (AMD EPYC).", "Our DFT code, r²SCAN single point with band energies (28 atoms, 54 k-points, bands at 4 k-points): 14 s on 4 vCPUs (Intel Xeon 6975P-C).", "Our DFT code, r²SCAN DFPT Γ-point phonons, permittivity and Born charges with their ground state (28 atoms, 54 k-points, further k-points of its own for the field's response): 5.7 min on 4 vCPUs (AMD EPYC 9R45).", "pydefect, finite-size charge corrections, 10 runs: 2 to 3 s each on 4 vCPUs, summing to 21 s.", "Its runs, timed or not, include those on the perfect crystal, and the semilocal search for the defect's structures."]}}